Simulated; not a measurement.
{"formula": "LaYTi", "space_group": "P4/nmm", "property": "a calculation that gave no result", "of": {"calculation": "magnetocrystalline anisotropy", "settings": {"functional": "r2SCAN", "self-consistent": false}}, "method": {"name": "magnetocrystalline anisotropy, for the crystal as relaxed in r²SCAN", "program": "dft"}, "notes": ["The remaining notes are on the crystal's structure and ground state.", "r²SCAN can give a metal moments that are too large, or that the real one lacks, and can choose the wrong order."], "structure": {"origin_choice": 2, "cell": {"a": 3.612, "c": 13.5}, "sites": [["La", "2c", 0.25, 0.25, 0.1006], ["Y", "2c", 0.25, 0.25, 0.6948], ["Ti", "2c", 0.25, 0.25, 0.4596]], "relaxed_in": "r²SCAN", "starting_structure": "a calculated one from the Alexandria database"}, "ground_state": {"method": "r²SCAN", "program": "dft", "energy_above_hull_meV_per_atom": 96, "magnetic_order": "ferromagnetic"}, "notes_on_the_results": {"notes": ["The anisotropy is not settled, since the spins' response to spin–orbit coupling could not be solved."]}, "run_times": {"this_calculation": ["r²SCAN single point with force-theorem magnetic anisotropy, stopped by an error (6 atoms, 200 k-points, spin-polarised): 17 s on 16 vCPUs (AMD EPYC)."]}}